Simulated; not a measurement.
{"property": "capture of carriers at a defect's level", "host": "crystalline InGaZnO₄, with Ga and Zn ordered in rows", "formula": "InGaZnO4", "space_group": "P2/m", "defect": "Li on a site of Zn next to a vacancy of Ga", "symbol": "Li_Zn–v_Ga", "level": "(0/-1)", "series": ["Capture at the levels of Li_Zn–v_Ga in crystalline InGaZnO₄, with Ga and Zn ordered in rows", "Capture at the (0/-1) level of Li_Zn in crystalline InGaZnO₄, with Ga and Zn ordered in rows, alone and with a neighbouring defect", "Capture at the (0/-1) level of v_Ga in crystalline InGaZnO₄, with Ga and Zn ordered in rows, alone and with a neighbouring defect"], "method": "Every value is calculated by DFT, and not measured, in our plane-wave PAW DFT code. Each is under its method's name: the screened hybrid HSE06; DD-r²SCAN, which is r²SCAN with a share of 1/ε∞ = 0.247 of unscreened exact exchange; the middle-range hybrid HISS; or plain r²SCAN, whose gap is too narrow. The cell has 168 sites, on r²SCAN's lattice, with one mean-value k-point and smooth cutoffs centred on 510 eV (HSE06 and HISS) and 540 eV (DD-r²SCAN and r²SCAN). Each charge's start came from a search of many sites, shapes and spins in r²SCAN and HSE06, on an earlier build. HSE06 relaxed those starts. To find two states that a downhill path joins, one charge's structure is then given the other charge and relaxed. Each method relaxed both states at those spins, and followed each along the line through the minima, with closed shells kept unpolarised. Lower electronic states were searched for at both minima's structures, and not at the other points. The points take a looser SCF tolerance than the default, which moved a test's energy by under 0.2 meV. Where the carrier leaves its orbital on the defect, the difference of the two curves is extended as a straight line. Levels have Kumagai and Oba's correction (Phys. Rev. B 89, 195205), and count from that method's own band edges. The ions beyond the cell are added, as a second vibration that a point charge displaces, to the relaxation energies, Huang–Rhys factors, light, barriers and cross-sections. Cross-sections follow Alkauskas, Yan and Van de Walle (Phys. Rev. B 90, 075202), on each method's anharmonic curves. All take HSE06's electron–phonon coupling with the bands within 26 meV of the edge, uncorrected for the cell's charge, and a point charge's Sommerfeld factor at HSE06's harmonic mean mass. That analysis is by our own code. There is no spin–orbit coupling, dispersion term, vibrational entropy or narrowing of the gap by vibrations.", "lab_check": {"result": "This kind missed most of the marks that were set before it was compared with measurements. Only its levels passed. The figures are HSE06's, mostly for Si, Ge and GaN, and no gate oxide or silicon nitride was checked.", "levels": "Passed in HSE06 and DD-r²SCAN, and missed in the other two. 55 of 57 were found, and missed by 0.13 eV on average (10% of the gap), and by up to 0.67. DD-r²SCAN's missed by 0.13, HISS's by 0.18 and r²SCAN's by 0.28. Differences within a host missed by 0.14 eV, which is 90% of their mean size, though those over 0.2 eV had the right sign in 93% of pairs. The only three in oxides (Ga₂O₃ and ZnO) were all about 0.4 eV too shallow (34 to 71% of their depth). HSE06's gaps of GaN and AlN are 8% too narrow, and the other hybrids' 5 to 16% too wide. Oxides' gaps may be further off.", "relaxation_energies": "Missed. 20 were too large by 0.17 eV on average (53% of the measured mean), as an offset and not a factor, and the other hybrids' were larger still. In GaN about 0.07 eV of that comes from how the measured ones are defined. Changes within a host were good to 28%, and those over 0.1 eV had the right sign in 96% of pairs. Ten phonon energies were 37% too low, largely as they leave out the ions beyond the cell.", "light": "Missed. All 16 energies were too low, by 0.45 eV on average (17%; DD-r²SCAN's missed by 12% and HISS's by 11%) and by up to 1.3 in ZnO, though changes over 0.2 eV within a host all had the right sign. Ten widths in GaN were within 11% on average, but their order was unreliable.", "cross_sections": "Missed badly. 30 of 44 got a value. The 16 that release under three times their relaxation energy were off by a median factor of 10, and by up to 10⁵. The other 14 were off by a median factor of about 6,000, and by up to 10¹⁰ or more, nearly all too low, as were all 7 at attractive centres.", "barriers": "Missed. The cross-sections' own had a value for only 11, which missed by 0.02 eV on average, or as much as their size. Of the 16 classical barriers on the curves, 8 were under 0.1 eV, and the rest were 0.12 to 2.3 eV. So a high barrier or a small cross-section here doesn't show that the real capture is slow."}, "known_error": "A random sample, of 69 levels of 25 defects, was repeated in HSE06 in a cell about twice as large, at one k-point. In gaps over 2 eV the levels moved by 0.3% of the gap on average, the relaxation energies by 1.5% of their mean and the barriers by 5% of theirs. In narrower gaps those were 1.3%, 7% and 27%, the last mostly in a few cases. Cross-sections typically moved under twofold, but at worst by over 10⁵ (in Ge). By the later, fuller set of those repeats, about one in nine distances between the minima, and one in seven Huang–Rhys factors, moved by 10% or more. Searching 26 crossings in all coordinates changed their barriers by about 20% of their mean, and lowered 5 by over 0.1 eV. In a small cell, VASP's HSE06 repeated 172 sums of the two relaxation energies to 0.3% of their mean in the wider gaps, and to 0.5% in the narrower. In one more it ended in another electronic state, and was 55% higher. A barrier that rests on an extended curve is rough. Searching 61 defects again, with three times the random moves, found a lower state at 7 of their 183 stable charges (4%).", "definitions": "Q is the mass-weighted distance along the straight line from the higher charge's minimum (x = 0) to the lower's (x = 1). A charge's relaxation energy is its energy at the other's structure above its own minimum. Its phonon energy is from the cell's curvature along Q about that minimum, and its Huang–Rhys factor counts the phonons in its relaxation. A barrier on the curves is the least classical energy at which the two states meet, with the carrier at its band's edge. Tunnelling or a crossing off the line can make a real activation energy far lower, and a repulsive centre's field adds to it. Marcus's is (released − λ)²/4λ, for the mean relaxation energy λ, where the two are within twofold. A capture is inverted if it releases more than the final charge's relaxation energy. Light's energies are vertical ones, between the level and that band's edge. They're given where they lie in the gap and both charges keep the carrier on the defect, and don't show that it glows. A width is at half height, for a Gaussian. It takes one vibration along the line for all those in the cell, and so is narrower than they would give wherever soft and stiff ones both take part. A cross-section is for direct capture by many phonons alone, into one final structure, and is the coefficient over √(3kT/m), with the density-of-states mass. It leaves out capture through excited or hydrogen-like states, other vibrations, Auger capture and light, so a real one can be far larger. The carrier is taken to be in its band, though many oxides trap holes by themselves. A host's atom between the sites, with an empty site beside it, has sometimes just swung aside by about 1 Å, with its bonds whole. A small v is a vacancy.", "notes_with_values_in_HSE06_unless_they_name_another_method": ["Some of these results are doubtful; see the notes after them."], "band_gap_eV": {"HSE06": 3.02, "DD-r²SCAN": 4.08, "HISS": 4.04, "r²SCAN": 1.79}, "level_above_valence_band_eV": {"HSE06": 1.66, "DD-r²SCAN": 2.16, "HISS": 2.07, "r²SCAN": 0.76}, "distance_between_the_minima_u½Å": {"HSE06": 7.15, "DD-r²SCAN": 6.02, "HISS": 6.17, "r²SCAN": 8.12}, "longest_move_of_an_atom_Å": {"HSE06": 1.1, "DD-r²SCAN": 0.98, "HISS": 1.0, "r²SCAN": 1.27}, "part_of_each_relaxation_energy_from_ions_beyond_the_cell_eV": 0.26, "states": [{"charge": 0, "net_spin_μB": 2, "structure_in_HSE06": "One Li lies on a 5-fold site of Zn, with 4 O at 1.91 to 2.28 Å. A 5-fold site of Ga is empty, 3.53 Å from the Li. Of the host's other atoms, these have drawn together: O–O from 2.91 to 1.19 Å. Of the host's other atoms, these have drawn apart: O–Zn from 1.98 to 2.67 Å.", "relaxation_energy_eV": {"HSE06": 1.28, "DD-r²SCAN": 1.41, "HISS": 1.62, "r²SCAN": 0.61}, "phonon_energy_meV": {"HSE06": 18, "DD-r²SCAN": 29, "HISS": 26, "r²SCAN": 15}, "Huang_Rhys_factor": {"HSE06": 62.0, "DD-r²SCAN": 44.0, "HISS": 56.0, "r²SCAN": 27.0}}, {"charge": -1, "net_spin_μB": 1, "structure_in_HSE06": "One O lies between the sites, with 1 O at 1.30 Å and 1 In at 2.25 Å. One Li lies on a 5-fold site of Zn, with 4 O at 1.94 to 2.23 Å. A 5-fold site of Ga is empty, 1.46 Å from the O and 3.50 Å from the Li. A 4-fold site of O is empty, 1.91 Å from the O and 2.22 Å from the Li. The two empty sites are 1.87 Å apart. Those two atoms are 3.16 Å apart.", "relaxation_energy_eV": {"HSE06": 1.89, "DD-r²SCAN": 1.96, "HISS": 2.06, "r²SCAN": 1.47}, "phonon_energy_meV": {"HSE06": 35, "DD-r²SCAN": 47, "HISS": 45, "r²SCAN": 29}, "Huang_Rhys_factor": {"HSE06": 50.0, "DD-r²SCAN": 40.0, "HISS": 44.0, "r²SCAN": 46.0}}], "electron_capture": {"reaction": "Li_Zn–v_Ga(0) + e⁻ → Li_Zn–v_Ga(-1)", "centre": "neutral", "energy_released_eV": {"HSE06": 1.36, "DD-r²SCAN": 1.92, "HISS": 1.97, "r²SCAN": 1.03}, "barrier_rests_on_an_extended_curve_in": "r²SCAN", "barrier_on_the_curves_eV": {"DD-r²SCAN": 0.0, "HISS": 0.01}, "Marcus's_barrier_eV": {"HSE06": 0.01, "DD-r²SCAN": 0.01, "HISS": 0.0}, "absorbed_light_that_frees_the_carrier_eV": {"HSE06": 2.64, "DD-r²SCAN": 3.33, "HISS": 3.59, "r²SCAN": 1.65}, "direct_multiphonon_cross_section_at_300_K_cm²": {"HSE06": 8.4e-18}, "in_HSE06": {"coupling_eV_per_u½Å": 0.013, "coupling_taken_at": "Li_Zn–v_Ga(0)", "Sommerfeld_factor_at_300_K": 1.0, "coefficient_at_300_K_cm³_per_s": 2e-10, "cross_section_cm²": {"150 K": 2.8e-19, "450 K": 2.8e-17}, "its_activation_energy_near_300_K_eV": 0.09}}, "hole_capture": {"reaction": "Li_Zn–v_Ga(-1) + h⁺ → Li_Zn–v_Ga(0)", "centre": "attractive", "energy_released_eV": {"HSE06": 1.66, "DD-r²SCAN": 2.16, "HISS": 2.07, "r²SCAN": 0.76}, "barrier_rests_on_an_extended_curve_in": "HSE06, DD-r²SCAN and HISS", "barrier_on_the_curves_eV": {"HSE06": 0.04, "DD-r²SCAN": "0.1 to 0.3, by where the extension begins", "HISS": "0.1 to 0.2, by where the extension begins", "r²SCAN": 0.02}, "Marcus's_barrier_eV": {"HSE06": 0.0, "DD-r²SCAN": 0.03, "HISS": 0.01}, "emitted_light_eV": {"HSE06": 0.38, "DD-r²SCAN": 0.75, "HISS": 0.45, "r²SCAN": 0.14}, "doubts_on_the_cross_section": "A value over 2.1e-14 cm² passes what s-wave scattering allows at 300 K, so it only shows that the capture is very fast.", "direct_multiphonon_cross_section_at_300_K_cm²": {"HSE06": 3.3e-14}, "in_HSE06": {"coupling_eV_per_u½Å": 0.0053, "coupling_taken_at": "Li_Zn–v_Ga(0)", "Sommerfeld_factor_at_300_K": 18.0, "coefficient_at_300_K_cm³_per_s": 2.7e-07, "cross_section_cm²": {"150 K": 5.3e-14, "450 K": 2.5e-14}, "its_activation_energy_near_300_K_eV": -0.02}}, "agreement_between_methods": {"the_level_lies": {"in the gap's upper half": "HSE06, DD-r²SCAN and HISS", "in the gap's lower half": "r²SCAN"}, "the_lower_barrier_on_the_curves_is": {"the hole's": "HSE06 and r²SCAN"}, "the_electron's_capture_is": {"not inverted": "HSE06, DD-r²SCAN, HISS and r²SCAN"}, "the_hole's_capture_is": {"inverted": "HSE06, DD-r²SCAN, HISS and r²SCAN"}, "range_of_λ_among_the_hybrids_as_percent_of_its_mean": 15}, "atoms_in_HSE06": {"orbital_that_takes_the_carrier": "By Löwdin's projections at x = 0.5 and one k-point, which can make like atoms differ, it has 46% on O1 (mostly p) and 40% on O2 (mostly p), and 1% on the half of the atoms that is furthest from the defect.", "bonds_and_near_distances_that_change_most_Å_from_0_to_-1": ["In1–O1 3.188 → 2.253", "O1–O9 2.792 → 3.675", "In2–O2 3.081 → 2.339", "In3–O2 3.120 → 2.401", "O9–O2 3.507 → 4.035", "O11–In4 3.076 → 2.593", "Ga1–O11 2.333 → 2.763", "O1–O7 2.863 → 3.238", "O1–O2 1.189 → 1.303"], "shortest_distances_between_a_vacancy's_neighbours_Å": ["O–O 1.19 → 1.30 (2.91 in the perfect crystal)", "O–O 2.74 → 2.89 (2.85 in the perfect crystal)", "O–O 2.72 → 2.91 (2.85 in the perfect crystal)", "O–O 3.02 → 3.02 (2.72 in the perfect crystal)", "O–O 2.95 → 3.10 (3.22 in the perfect crystal)", "O–O 3.03 → 3.05 (2.72 in the perfect crystal)"], "columns": "atom | place at x = 0, in Å from the defect's middle | move to x = 1, in Å | moments at x = 0 and 1, in μB | Bader charges likewise", "nearest_atoms": ["Li1 | 0.82 1.56 0.06 | -0.03 -0.01 -0.02 | 0.01 0.00 | 0.90 0.90", "O1 | 0.10 -0.94 0.16 | -0.25 -0.29 1.03 | 0.94 0.53 | -0.03 -0.34", "O2 | -0.55 -1.38 1.06 | -0.72 -0.39 0.51 | 0.92 0.39 | -0.07 -0.44", "O3 | -0.92 2.24 -0.36 | -0.06 -0.01 -0.06 | 0.00 0.00 | -1.38 -1.38", "O4 | 2.58 2.34 -0.23 | 0.00 -0.01 0.00 | 0.00 0.00 | -1.38 -1.38", "O5 | 0.89 1.27 1.99 | 0.00 0.09 -0.03 | 0.00 0.00 | -1.33 -1.34", "O6 | -0.79 -3.70 -0.37 | 0.00 -0.10 -0.07 | 0.01 0.00 | -1.30 -1.30", "O7 | -2.66 -0.44 -0.39 | -0.10 0.10 -0.10 | 0.01 0.00 | -1.31 -1.31", "O8 | 0.78 1.18 -2.19 | -0.01 -0.01 0.02 | 0.00 0.00 | -1.35 -1.36", "O9 | -0.72 -1.51 -2.44 | -0.01 0.00 0.02 | 0.02 0.00 | -1.31 -1.32", "Ga1 | -2.50 1.32 -0.04 | -0.01 0.01 0.11 | 0.00 0.00 | 1.97 1.96", "In1 | 0.99 -0.48 3.19 | -0.04 -0.01 -0.17 | 0.01 0.01 | 1.94 1.97", "In2 | -2.63 -0.53 3.17 | 0.07 -0.07 -0.04 | 0.01 0.01 | 1.94 1.97", "In3 | -0.83 -3.64 3.19 | -0.02 0.07 -0.08 | 0.00 0.02 | 1.94 1.97", "O10 | 0.92 -4.44 -2.28 | 0.02 0.00 -0.06 | 0.00 0.00 | -1.34 -1.35", "O11 | -2.45 1.37 -2.37 | 0.02 0.00 -0.32 | 0.00 0.00 | -1.35 -1.35", "In4 | -2.49 1.27 -5.45 | 0.01 0.02 0.16 | 0.00 0.00 | 1.98 1.98"]}, "curves_in_HSE06": {"columns": "x | Q in u½Å | the cell's energy in eV above its own minimum, of Li_Zn–v_Ga(0) | of Li_Zn–v_Ga(-1). Brackets mark a point that the curve leaves out, as one charge's electrons are changing their state there or before it, and a dash one that wasn't obtained.", "points": ["-0.85 | -6.08 | 2.613 | (3.763)", "-0.66 | -4.69 | 1.422 | 2.818", "-0.47 | -3.37 | 0.652 | 2.208", "-0.27 | -1.95 | 0.185 | 1.821", "0.00 | 0.00 | 0.000 | 1.628", "0.10 | 0.72 | 0.016 | 1.582", "0.20 | 1.43 | 0.056 | 1.509", "0.30 | 2.15 | 0.113 | 1.394", "0.40 | 2.86 | 0.183 | 1.233", "0.50 | 3.58 | 0.269 | 1.029", "0.60 | 4.29 | 0.379 | 0.797", "0.70 | 5.01 | (0.524) | 0.541", "0.80 | 5.72 | (0.706) | 0.269", "0.90 | 6.44 | (0.885) | 0.073", "1.00 | 7.15 | (1.015) | 0.000", "1.14 | 8.16 | (1.233) | 0.167", "1.26 | 9.05 | – | 0.608", "1.40 | 10.01 | – | 1.380", "1.55 | 11.11 | – | 2.577"]}, "host_crystal": {"primitive_cell_Å": ["6.6346 0.0248 0.0275", "-1.6479 2.8543 0.0000", "1.6985 0.9806 8.6074"], "supercell_matrix": [[-2, -3, 1], [0, 3, -1], [-1, -3, -1]], "nearest_image_Å": 13.2, "means_over_directions_in_r²SCAN": {"optical_permittivity": 4.05, "static_permittivity": 11.9, "mean_longitudinal_optical_phonon_meV": 70}, "masses_of_one_band_and_valley_in_HSE06": {"electron": {"density_of_states": 0.25, "harmonic_mean": 0.25}, "hole": {"density_of_states": 2.1, "harmonic_mean": 1.7}}}, "notes_on_the_results": {"notes_with_values_in_HSE06_unless_they_name_another_method": ["The search for starts, in HSE06 or r²SCAN, met a state a little under its own lowest Li_Zn–v_Ga(0), at this charge or another, in which the host had rearranged further or another defect had formed. That state wasn't taken as a start.", "When the lowest Li_Zn–v_Ga(0) was given an electron, it relaxed to a state 0.06 eV above the lowest Li_Zn–v_Ga(-1).", "In HSE06, DD-r²SCAN, HISS and r²SCAN the carrier changes its orbital on the defect between the minima. The curves keep to one orbital, so barriers beyond that change are less sure.", "In HSE06, DD-r²SCAN, HISS and r²SCAN an atom moves by over 0.6 Å, so one straight vibration describes the change only roughly.", "In DD-r²SCAN, HISS and r²SCAN an atom ended over 0.25 Å from its start, so the values are for another structure than HSE06's.", "In r²SCAN the carrier moves to other atoms on the way to the valence band, and the curves follow it. Its first orbital might give a lower barrier."]}, "run_times": ["HSE06 relaxation and search for lower electronic states in our DFT code, 4 runs (167 atoms): 31 to 51 s each on one H100.", "HSE06 in our DFT code: both charges' relaxations, the points of both curves, and the searches for lower electronic states (167 atoms): 460 s on one H100.", "HSE06 relaxation of the perfect supercell, and band edges in the primitive cell, in our DFT code (168 atoms): 20 s on one H200.", "HSE06 electron–phonon couplings with the band edges in our DFT code (167 atoms): 213 s on one H100.", "DD-r²SCAN in our DFT code: both charges' relaxations, the points of both curves, and the searches for lower electronic states (167 atoms): 680 s on one H100.", "DD-r²SCAN relaxation of the perfect supercell, and band edges in the primitive cell, in our DFT code (168 atoms): 27 s on one H200.", "HISS in our DFT code: both charges' relaxations, the points of both curves, and the searches for lower electronic states (167 atoms): 640 s on one H100.", "HISS relaxation of the perfect supercell, and band edges in the primitive cell, in our DFT code (168 atoms): 41 s on one H200.", "r²SCAN in our DFT code: both charges' relaxations, the points of both curves, and the searches for lower electronic states (167 atoms): 2,321 s on 32 vCPUs (AMD EPYC 9755).", "r²SCAN relaxation of the perfect supercell, and band edges in the primitive cell, in our DFT code (168 atoms): 18 s on 32 vCPUs (AMD EPYC)."]}